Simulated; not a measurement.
{"material": "amorphous As₁₃Sb₁₀Se₇₇", "family": "chalcogenide glasses", "design": {"Ge": 0, "As": 13, "Sb": 10, "Si": 0, "Ga": 0, "chalcogens": {"Se": 100}}, "nominal_atomic_percent": {"As": 13, "Sb": 10, "Se": 77.0}, "method": "Two learned potentials were used, both NEPs fitted to r²SCAN-D3. The second is the first, fitted further with 1,739 structures of Sb with S, Se or Te. The first cooled 16 melts of about 400 atoms from 1400 K at 0.5 K/ps in LAMMPS. The second cooled 16 melts of about 400 atoms from 1400 K at 0.5 K/ps in LAMMPS. The melts were cooled under 0.1 GPa, which was then released. The density and the number density are the first potential's, at 300 K, over the 16 of its glasses that stayed amorphous. The neighbours are the second's, at 300 K, over the 16 of its own that stayed amorphous, and its density is given apart, as that hasn't been compared with measurements. The mean coordination counts an atom's neighbours, which lie within 1.18 times the sum of the covalent radii. The neighbours are counted in the same way. The rest are means over small cells of about 78 atoms, which the second potential quenched faster, at its own density. r²SCAN-D3 in the DFT code relaxed the atoms without spin, with the volume held, and HSE06 was run on the result. A gap lies between a cell's highest filled and lowest empty levels at Γ. The gap without tail states leaves about four orbitals per hundred atoms out of each band. The formation energy is from the elements' crystals, with no correction. The quench is many orders of magnitude faster than any real melt's, and the glass has no hydrogen or pores, so a deposited film may be denser or lighter. This composition may crystallise or unmix when it is really melted. The potentials' structures are approximate, which can leave the gaps a little too narrow, and the second's haven't been compared with measurements. No glass with Sb and without Ge was compared with measurements. In such selenides the first potential has given Sb four Se at 2.72 Å, where measured Ge–Ga–Sb–Se glasses have three at 2.58 Å, so its network, and with it the density, may be an artefact.", "check_against_measurements": {"summary": "This method's density was compared with 44 bulk chalcogenide glasses. It was 5% low on average and 12% low at worst, and a change between any two was off by 4.4% (root mean square). Between like glasses of one series it did no better than keeping the volume of an atom constant. The error follows the composition, for a reason that is unchecked. Ge–As–Se glasses with at most 25% Ge and at least 60% Se were 6 to 10% too light and GeS₂ 12%, while selenides with 33 to 40% Ge were within 2%, glasses with Ga within about 3%, and tellurides 0 to 5% too light. The number density is the same quantity over the known mean mass, so it has the same errors. No deposited film was compared, and nor was any gap, formation energy or coordination number.", "properties": {"density": {"bar": "met", "least_change_taken_as_resolved": "13%"}, "number density": {"bar": "met", "least_change_taken_as_resolved": "13%"}}}, "density_g_per_cm3": {"mean": 4.469, "standard_error": 0.007}, "atoms_per_nm3": {"mean": 32.532, "standard_error": 0.05}, "mean_coordination": {"mean": 2.25, "standard_error": 0.003}, "formation_energy_ev_per_atom": {"mean": -0.008, "standard_error": 0.004}, "r2scan_gap_ev": null, "r2scan_gap_without_tail_states_ev": {"mean": 1.569, "standard_error": 0.038}, "hse06_gap_ev": null, "hse06_gap_without_tail_states_ev": {"mean": 2.094, "standard_error": 0.043}, "each_glass_density_g_per_cm3": [4.453, 4.511, 4.527, 4.438, 4.451, 4.461, 4.452, 4.458, 4.441, 4.442, 4.491, 4.466, 4.499, 4.471, 4.444, 4.496], "neighbours": {"As": {"As": {"number": 0.058, "distance_angstrom": 2.53}, "Sb": {"number": 0.004, "distance_angstrom": 2.735}, "Se": {"number": 2.95, "distance_angstrom": 2.439}}, "Sb": {"As": {"number": 0.005, "distance_angstrom": 2.735}, "Se": {"number": 3.109, "distance_angstrom": 2.656}}, "Se": {"As": {"number": 0.498, "distance_angstrom": 2.439}, "Sb": {"number": 0.404, "distance_angstrom": 2.656}, "Se": {"number": 1.107, "distance_angstrom": 2.363}}}, "small_cells": {"asked": 6, "relaxed": 6, "with_hse06": 6, "whose_relaxation_ended_early": 0, "with_crystalline_order": 0}, "second_potentials_density_g_per_cm3": {"mean": 4.453, "standard_error": 0.008}, "notes_on_the_results": {"why_null": "Values of r2scan_gap_ev and hse06_gap_ev that aren't known to be sound are left out."}, "run_times": ["the first learned potential's quench at 0.5 K/ps in LAMMPS, 4 melts to a run, 4 runs (400 atoms): 5,367 to 6,836 s each on 4 vCPUs (AMD EPYC).", "the second learned potential's quench at 0.5 K/ps in LAMMPS, 16 melts to a run: 6,352 s on 16 vCPUs (AMD EPYC).", "the second learned potential's quench of small cells in LAMMPS, 6 cells to a run: 90 s on 8 vCPUs (Intel Xeon).", "r²SCAN-D3 relaxation of the atoms in the DFT code, 6 cells to a run: 436 s on 16 vCPUs (AMD EPYC).", "HSE06 single point, 6 cells to a run: 143 s on 16 vCPUs (AMD EPYC).", "r²SCAN-D3 single point, 6 cells to a run: 176 s on 16 vCPUs (Intel Xeon)."]}